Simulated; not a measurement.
{"formula": "Sr2CuIO6", "space_group": "I4/m", "property": "relaxed structure and formation energy", "method": {"name": "r²SCAN", "program": "dft", "known_error": "On oxides and halides in our tests, it missed measured formation enthalpies by 0.07 eV per atom and volumes by 1% on average. Its competing phases and elements may have used any of our builds. Put on one zero, their energies agreed within 0.13 meV per atom in nine of ten, but about one magnetic run in fifty ended in another state."}, "notes": ["A learned potential took the relaxation's first steps, and DFT finished it. No distortion of lower symmetry was looked for, except any that an order of spins or orbitals brings, so the crystal may be unstable against one.", "The values with spin–orbit coupling rest on a further run, with no atom moved and the spins started along c. All the others leave it out.", "The hull is built from a list of measured and predicted phases of these elements, in the same method. Most of those were relaxed by a learned potential and then loosely by DFT, which in a few left the potential's cell as it was.", "In our tests the cohesive energies of 22 transition metals missed by 0.4 eV per atom on average, and a compound carries its elements' errors in proportion.", "The states at the Fermi level are averaged over about 0.1 eV.", "A label such as O1 counts that element's sites, in the structure's order.", "Our list of phases has no other structure of this formula, so none was compared.", "Without a U, r²SCAN can turn an insulating oxide or halide with moments into a metal.", "r²SCAN can give a metal moments that are too large, or that the real one lacks, and can choose the wrong order."], "caution": "Some of these results are doubtful; see the notes after them.", "structure": {"cell": {"a": 5.593, "c": 8.221}, "sites": [["Sr", "4d", 0, 0.5, 0.25], ["Cu", "2a", 0, 0, 0], ["I", "2b", 0, 0, 0.5], ["O", "4e", 0, 0, 0.2648], ["O", "8h", 0.2172, 0.3019, 0]], "relaxed_in": "r²SCAN", "before_relaxation": {"source": "a calculated one from the Open Quantum Materials Database", "space_group": "I4/m", "cell": {"a": 5.584, "c": 8.245}, "sites": [["Sr", "4d", 0, 0.5, 0.25], ["Cu", "2a", 0, 0, 0], ["I", "2b", 0, 0, 0.5], ["O", "4e", 0, 0, 0.2655], ["O", "8h", 0.2127, 0.3079, 0]]}}, "values": {"formation_energy_eV_per_atom": -1.674, "energy_above_hull_meV_per_atom": 73, "cohesive_energy_eV_per_atom": 4.25, "band_gap_eV": 0.0, "states_at_fermi_level_per_eV_per_atom": 0.1, "unenhanced_sommerfeld_coefficient_mJ_per_K2_per_mol_of_atoms": 0.24, "density_g_per_cm3": 5.96, "volume_Å3_per_atom": 12.86, "magnetic_order": "ferromagnetic", "kind_of_order_is_decided_in_this_method": false, "net_moment_μB_per_formula_unit": 0.1, "formation_energy_with_spin_orbit_eV_per_atom": -1.665, "band_gap_with_spin_orbit_eV": 0.0, "states_at_fermi_level_with_spin_orbit_per_eV_per_atom": 0.1, "dimensions_of_bonding": 3, "is_polar": false, "nearest_neighbours_Å": {"I–O": 1.93, "Cu–O": 2.08, "Sr–O": 2.63}, "neighbours": {"Sr": "12 O (4 at 2.63, 4 at 2.80 and 4 at 3.09 Å) [distorted SrO₁₂ cuboctahedron]", "Cu": "6 O (4 at 2.08 and 2 at 2.18 Å) [CuO₆ octahedron]", "I": "6 O at 1.93 Å [IO₆ octahedron]", "O1": "1 I at 1.93 Å, 1 Cu at 2.18 Å (I–O–Cu 180°) and 4 Sr at 2.80 Å", "O2": "1 I at 1.93 Å, 1 Cu at 2.08 Å (I–O–Cu 161°) and 4 Sr (2 at 2.63 and 2 at 3.09 Å)"}, "shortest_distances_of_other_pairs_Å": {"Sr–Cu": 3.47, "Sr–Sr": 3.95}, "lowest_mixture_of_other_formulas": [{"formula": "Sr5I2O12", "space_group": "Pnma", "share_of_atoms": 0.739, "formation_energy_eV_per_atom": -2.079, "structure_is_by_analogy": true}, {"formula": "CuO", "space_group": "C2/c", "share_of_atoms": 0.2, "formation_energy_eV_per_atom": -0.771, "structure_is_from": "the Materials Project"}, {"formula": "Sr(IO3)2", "space_group": "P-1", "share_of_atoms": 0.05, "formation_energy_eV_per_atom": -1.135}, {"formula": "I2", "share_of_atoms": 0.011}], "energy_above_that_mixture_meV_per_atom": 73}, "notes_on_the_results": {"notes": ["Through its 12 O, Sr shares faces with 6 Sr, 4 Cu and 4 I, and corners with 12 Sr. Through its 6 O, Cu shares faces with 8 Sr, and corners with 6 I. Through its 6 O, I shares faces with 8 Sr, and corners with 6 Cu.", "The formation energy is relative to fcc Sr (ferromagnetic in r²SCAN, unlike the real metal; the moments lower that metal by about 8 meV per Sr atom), fcc Cu, solid I₂ and O₂ molecules.", "The relaxed crystal is itself among the listed phases, one from OQMD.", "The magnetic order is undecided, since no order with opposed spins was tried.", "It has no gap, as the valence and conduction bands overlap, by at least 0.44 eV.", "With spin–orbit coupling it has no gap, as the valence and conduction bands, of both spins together, overlap by at least 0.41 eV. Without it there is none, as they overlap by at least 0.44 eV. The two overlaps come from different k-points, so a change in them needn't all be the coupling's."]}, "run_times": {"relaxation_and_ground_state": ["The learned potential PET-MAD, first guess at the structure, which DFT may not use (10 atoms): 9 s on 4 vCPUs (AMD EPYC).", "r²SCAN single point, 5 runs (10 atoms): from 5 s (144 k-points, light settings) to 26 s (9×9×9 k-mesh) on 4 vCPUs (Intel Xeon), summing to 66 s.", "r²SCAN single point (10 atoms, 9×9×9 k-mesh, spin-polarised): 7 s on 16 vCPUs (AMD EPYC).", "r²SCAN relaxation, 2 runs (10 atoms, 300 k-points, 5 steps): 6 s and 14 s (spin-polarised) on 16 vCPUs.", "r²SCAN single point with band energies, 3 runs (10 atoms, 9×9×9 k-mesh, spin-polarised): from 8 s (bands at 18 k-points) to 23 s (bands at 242 k-points) on 16 vCPUs, summing to 52 s.", "r²SCAN single point with density of states (10 atoms, 6×6×6 k-mesh, 12×12×12 k-mesh for the density of states, spin-polarised): 6 s on 16 vCPUs (AMD EPYC).", "r²SCAN+SOC single point with density of states (10 atoms, 6×6×6 k-mesh, 12×12×12 k-mesh for the density of states): 55 s on 16 vCPUs (Intel Xeon).", "r²SCAN+SOC single point with band energies (10 atoms, 6×6×6 k-mesh, bands at 16 k-points): 9 s on 16 vCPUs (AMD EPYC).", "Together these used 45 vCPU-minutes."]}}